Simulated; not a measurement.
{"formula": "ScHfSb", "space_group": "P4/nmm", "property": "surface energy and work function", "of": {"face": "(0 0 1)", "termination": "Sc, with Sb at 0.48 Å beneath it as cut"}, "method": {"name": "r²SCAN on a slab", "program": "dft", "known_error": "In our r²SCAN tests, work functions were 0.2 eV too low on average and up to 0.7 (37 faces of 16 crystals), and five elements' mean surface energies within 21% of measurement; compounds' are untested."}, "notes": ["The surface stress is rough: in our test on one face of a metal, it went from 0.8 to 1.9 N/m with the mesh and the thickness.", "The cut breaks 11.3 Sc–Sb (2.95 Å) bonds per nm², for the two new faces together.", "The slab is bare and stoichiometric. A learned potential (PET-OMat) chose its cut and starting positions, from which r²SCAN relaxed it. A reconstruction may have been missed, and no other thickness was tried.", "The values leave out spin–orbit coupling."], "values": {"surface_energy_J_per_m2": 0.81, "work_function_eV": 2.84, "tensile_surface_stress_averaged_over_directions_N_per_m": -0.4, "outer_atoms_move_out_from_slab_middle_A": {"Sc": -0.24}}, "structure": {"origin_choice": 2, "cell": {"a": 4.199, "c": 7.769}, "sites": [["Sc", "2c", 0.25, 0.25, 0.3412], ["Hf", "2a", 0.75, 0.25, 0], ["Sb", "2c", 0.25, 0.25, 0.7203]], "relaxed_in": "r²SCAN", "starting_structure": "a calculated one from the Alexandria database", "slab": {"atoms": 12, "thickness_A": 15.5, "surface_cell": {"a": 4.2, "b": 4.2, "gamma": 90.0}}}, "ground_state": {"method": "r²SCAN", "program": "dft", "energy_above_hull_meV_per_atom": 18, "magnetic_order": "none"}, "run_times": {"this_property": ["The learned potential PET-OMat, first guess at the structure, which DFT may not use (6 atoms): 12 s on 4 vCPUs (Intel Xeon).", "The learned potential PET-OMat, screening and relaxations of candidate slabs, 3 runs (at most 112 atoms): from 31 s (1 face) to 1.8 min (13 faces) on 16 vCPUs (AMD EPYC), summing to 2.9 min.", "r²SCAN relaxation in a fixed cell (12 atoms, 81 k-points, cell with vacuum, 5 steps): 51 s on 4 vCPUs (Intel Xeon Platinum 8488C).", "r²SCAN relaxation in a fixed cell, 2 runs (24 atoms, 45 k-points, cell with vacuum, 5 steps): 21 to 59 s each on 16 vCPUs.", "r²SCAN single point, 4 runs: from 22 s (12 atoms, 169 k-points, cell with vacuum) to 64 s (6 atoms, 1,638 k-points) on 4 vCPUs, summing to 3.0 min.", "r²SCAN single point, 2 runs (24 atoms, 91 k-points, cell with vacuum): 39 to 85 s each on 16 vCPUs (Intel Xeon).", "Together these used 1.9 vCPU-hours.", "These runs were for 3 cuts of its faces together."]}}